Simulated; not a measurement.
{"formula": "MgCoMn3O8", "space_group": "Cm", "property": "band gap and magnetic moments under pressure", "method": {"name": "r²SCAN+U (U = 2.3 eV on Co and 1.7 eV on Mn), from cells of slightly less and more volume with the shape and atoms relaxed, at 0 K", "program": "dft", "known_error": "In our tests of r²SCAN on nine mostly stiff crystals without moments, the gap's dE/d ln V was on average 1.0 eV from the measured one and its dE/dP 7 meV per GPa, though a soft crystal's error per GPa can be many times that, and those tests say nothing of a magnet's slopes."}, "notes": ["The remaining notes are on the crystal's structure and ground state.", "In our tests on oxides, the gap in r²SCAN with a U missed measured ones by 0.5 eV on average, and was about as often too wide as too narrow.", "r²SCAN+U can choose the wrong magnetic order, or give one to a crystal that really has none."], "caution": "Some of these results are doubtful; see the notes after them.", "values": {"gap_slope_with_pressure_meV_per_GPa": -6.3, "gap_slope_with_log_volume_eV": 0.85, "least_direct_gap_slope_with_log_volume_eV": -0.5, "log_moment_slope_with_log_volume": 0.49, "hydrostatic_bulk_modulus_GPa": 136}, "structure": {"cell": {"a": 10.368, "b": 5.759, "c": 5.913, "beta": 127.12}, "sites": [["Mg", "2a", 0, 0, 0], ["Co", "2a", 0.3801, 0, 0.6233], ["Mn", "2a", 0.3798, 0, 0.1301], ["Mn", "4b", 0.1254, 0.2547, 0.6204], ["O", "2a", 0.1402, 0, 0.8617], ["O", "2a", 0.1315, 0, 0.4132], ["O", "2a", 0.6261, 0, 0.8254], ["O", "2a", 0.6108, 0, 0.3874], ["O", "4b", 0.3592, 0.2288, 0.8691], ["O", "4b", 0.4007, 0.2262, 0.3754]], "relaxed_in": "r²SCAN+U (U = 2.3 eV on Co and 1.7 eV on Mn)", "starting_structure": "a calculated one from the Materials Project"}, "ground_state": {"method": "r²SCAN+U", "program": "dft", "energy_above_hull_meV_per_atom": 70, "band_gap_eV": 0.85, "magnetic_order": "ferrimagnetic"}, "notes_on_the_results": {"notes": ["With 2% less and more volume (steps of 0.02 in ln V), and the shape and atoms relaxed, in the same magnetic order, the pressure changes by +2.83 and −2.60 GPa, which is a bulk modulus of 136 GPa. Each 1% of volume changes a by 0.36%, b by 0.32% and c by 0.36%, and the angles too.", "The r²SCAN+U gap changes by −18 meV when squeezed and by +17 meV when stretched, so dE/d ln V is 0.85 eV and dE/dP is −6.3 meV per GPa.", "The least direct gap changes by +11 meV when squeezed and by −9 meV when stretched, so its dE/d ln V is −0.50 eV and its dE/dP is 3.7 meV per GPa.", "The integral of the spin density's size, which is 0.98 μB per atom, changes by −0.96% when squeezed and by +1.00% when stretched, so d ln m/d ln V is 0.49. The net moment doesn't change.", "A slope of under 1 eV in the volume is within the method's error, so even its sign is unsure.", "The remaining notes are on the crystal's structure and ground state.", "The crystal's structure is within 0.1 Å of space group R3m."]}, "run_times": {"this_property": ["r²SCAN+U relaxation in a fixed cell, 7 runs (13 atoms, 294 k-points, spin-polarised): from 26 s (2 steps) to 69 s (4 steps) on 16 vCPUs (Intel Xeon), summing to 6.3 min.", "r²SCAN+U single point with band energies, 3 runs (13 atoms, 294 k-points, bands at 76 k-points, spin-polarised): 53 to 64 s each on 16 vCPUs (Intel Xeon), summing to 2.9 min.", "Together these used 2.5 vCPU-hours."]}}